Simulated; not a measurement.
{"material": "amorphous SiO₂/largely crystalline HfO₂ with an oxide layer of 50% W and 50% Yb, at 10.9×10¹⁴ cations/cm²", "family": "thinner and thicker dipole layers between amorphous silica and largely crystalline hafnia", "design": {"dopant": "Yb", "codopant": "W", "share": 50, "cations": 12}, "added_cations_1e14_per_cm2": {"W": 5.44, "Yb": 5.44}, "method": "Learned potentials made this structure. NEP89 quenched the two films, and PET-MAD relaxed them, and then, with every mass set to 25 u, melted the middle of the stack at 5000 K, held it at 3200 K for 4.5 ps, cooled it to 1400 K in 9 ps and then to 100 K, and relaxed it. r²SCAN in VASP at 420 eV (PAW, Γ point, dipole correction) then relaxed it for up to 12 steps, towards 0.12 eV/Å. Atoms tagged 0 stayed where the potentials put them, and those tagged 2 moved as one body. A threshold shift is the vacuum step of a blank, which is the same stack with a layer of HfO₂, less this stack's. The learned potential is poor for open 4f shells, so it melted Lu in place of Yb, and only the DFT relaxation tells the two apart. There Yb is trivalent, with its 4f electrons held in the core, so their levels are left out of the gap. Our DFT code has no PAW file of Eu, Gd or Yb with 4f in the core, so VASP calculated these cells. The undoped ones are our DFT code's. The blank's layer has as many cations as this one. What HSE06 adds to the blank is taken from a blank with eight. No cell was tested for whether bonds still join the silica to the hafnia.", "check_against_measurements": "At this dose the method failed its check. With La, Al and Y, mean shifts from the blank were 0.37 V off, where predicting no shift gives 0.29, though the three came out in the measured order. From the stack with no layer, which wasn't the check's zero, they were 0.20 V off. The measured values were interpolated or scaled from other doses, and the other elements and quantities are unchecked at this one. No measured shift was compared for W. No measured shift was compared for Yb.", "limits": "There is no silicon channel, gate metal or fixed charge, and the layer was put at the interface by hand. The potentials have no explicit long-range electrostatics. PET-MAD's energies favour large dipoles more than r²SCAN's do, so it probably exaggerates differences between layers. The slab's free faces can set its gap. The melt's height is fixed by an assumed volume for each oxide, which the added thickness mostly repeats.", "note": "This is one small glass. Its step scatters from glass to glass by 0.6 to 1.2 V, depending on the layer, so only the mean of many is a prediction. A state's shares are of its weight inside VASP's PAW spheres, and another division would give other shares.", "zero_of_the_shifts": "The blank only adds HfO₂ to HfO₂, which should shift nothing, yet its vacuum step lies 0.41 ± 0.05 V from that of the stack with no layer, for an unknown cause. So the zero of these shifts is unsure by about that much, and those from the blank were mostly more negative than the measured ones. This layer's mean shift is negative from the blank and positive from the stack with no layer, so the calculation doesn't show which way it moves a threshold.", "threshold_shift_of_all_cells_V": {"mean": -0.281, "standard_error": 0.092, "cells": 128, "mean_from_the_stack_with_no_layer": 0.129}, "r2SCAN": {"vacuum_step_hafnia_less_silica_eV": 0.021, "slab_gap_eV": 2.116, "highest_filled_state_shares": {"Si": 0.0, "O": 0.91, "Hf": 0.09, "Yb": 0.0, "W": 0.0}, "lowest_empty_state_shares": {"Si": 0.02, "O": 0.24, "Hf": 0.0, "Yb": 0.02, "W": 0.72}, "threshold_shift_V": -1.782, "largest_force_left_eV_per_angstrom": 0.391, "dopants": {"W": {"effective_coordination_number": 4.22, "oxygen_bond_angstrom": 1.827, "share_of_its_oxygens_on_Si": 0.12, "share_of_its_oxygens_on_Hf": 0.27}, "Yb": {"effective_coordination_number": 5.16, "oxygen_bond_angstrom": 2.198, "share_of_its_oxygens_on_Si": 0.19, "share_of_its_oxygens_on_Hf": 0.38}}, "Si_O_Si_bridges": 44, "oxygens_on_one_Si": 8, "O_O_bonds": 0}, "structure_from_the_learned_potentials": {"cell_angstrom": [10.5, 10.5, 32.0], "elements": "Si O O Si O O O O O O O O O O Si O O O O Si O Si O Si O O O Si O O Si O Si Si O O O O O Si O O Si Si Si Si Si O O O O O O Si Si O O O Si Si Si Si O O O O O O Si Si O O O O Hf O O Hf Hf O O Hf O O O O O Hf Hf O O Hf Hf O O Hf O O O O O Hf O O O Hf Hf Hf O O Hf O O O Hf O O O O O O O O Hf O Hf Hf Hf Hf O O O O O O O O Hf Hf Hf Hf O O O O Yb W O W O O O O O O O O W O W Yb O O W O Yb O O Yb O O O O Yb O O O O O O O Yb W", "tags": "100111110011010010000000101011011001100100010100000110010011110011111001221221222221111112221121211121212221121212221122112211212111221212221111111111111111111111111111111111111111111", "positions_angstrom": [[5.838, 5.421, 10.039], [6.033, 1.217, 6.495], [3.886, 8.082, 8.811], [3.265, 5.261, 11.916], [0.9, 2.028, 11.943], [0.16, 5.181, 9.831], [9.98, 0.629, 10.1], [6.598, 4.082, 10.567], [4.447, 2.524, 8.221], [1.002, 2.716, 5.458], [2.983, 3.666, 12.124], [6.653, 1.604, 10.502], [8.086, 0.843, 8.18], [1.336, 7.722, 9.854], [3.244, 1.565, 8.751], [6.092, 9.52, 8.027], [9.658, 7.142, 11.15], [9.304, 9.105, 8.23], [6.905, 5.936, 6.223], [1.547, 9.244, 6.062], [5.449, 5.414, 8.474], [9.769, 4.477, 8.69], [0.288, 3.91, 7.59], [2.596, 6.413, 6.185], [5.956, 0.169, 12.75], [10.462, 9.365, 5.782], [7.811, 9.84, 10.502], [6.982, 0.121, 7.197], [7.445, 7.694, 12.756], [1.786, 5.982, 11.661], [2.14, 1.703, 6.073], [10.37, 4.088, 15.015], [4.252, 0.117, 13.323], [4.805, 9.402, 8.998], [7.857, 9.764, 6.129], [8.753, 3.334, 9.299], [3.376, 0.976, 12.284], [8.753, 5.523, 8.0], [1.642, 5.239, 5.587], [2.485, 2.213, 11.691], [5.622, 3.816, 6.322], [9.032, 7.354, 6.166], [8.516, 5.862, 6.436], [6.466, 0.104, 11.092], [4.952, 2.414, 6.671], [9.967, 1.363, 11.581], [9.152, 8.893, 6.594], [4.192, 6.049, 6.165], [2.104, 0.169, 5.521], [2.278, 7.878, 5.48], [9.487, 4.816, 5.575], [2.711, 2.074, 10.127], [9.677, 0.269, 12.727], [5.515, 5.344, 6.838], [2.284, 7.912, 8.562], [5.247, 9.696, 10.528], [2.138, 6.531, 7.74], [2.01, 1.713, 7.709], [8.838, 10.32, 9.259], [0.609, 6.501, 10.653], [8.107, 6.806, 11.529], [7.699, 2.908, 10.48], [3.814, 0.082, 8.589], [1.738, 9.137, 7.665], [8.142, 5.416, 12.396], [8.761, 2.474, 11.655], [6.947, 6.623, 10.376], [8.763, 9.529, 14.805], [9.591, 0.324, 14.365], [0.465, 4.179, 6.0], [3.65, 2.209, 5.723], [4.144, 9.044, 13.56], [7.356, 10.076, 26.476], [2.108, 3.065, 26.493], [7.674, 1.335, 22.434], [2.108, 10.07, 26.481], [4.551, 6.562, 26.542], [10.3, 10.179, 21.317], [5.98, 3.066, 25.002], [9.795, 3.069, 26.539], [7.355, 3.073, 26.469], [0.735, 10.071, 25.009], [9.797, 6.572, 26.533], [9.147, 1.286, 20.981], [8.74, 3.114, 22.652], [8.756, 10.016, 22.665], [3.53, 2.951, 22.544], [4.913, 2.964, 21.047], [7.644, 8.326, 22.506], [2.108, 6.572, 26.492], [4.552, 3.06, 26.537], [0.737, 3.072, 25.018], [2.492, 4.84, 22.433], [8.498, 3.91, 17.49], [10.121, 4.82, 24.724], [4.936, 6.528, 21.135], [2.144, 8.318, 24.529], [0.964, 10.199, 22.888], [6.312, 1.323, 20.924], [1.026, 7.836, 17.296], [7.392, 8.32, 24.524], [10.467, 6.364, 21.198], [10.119, 8.322, 24.718], [8.77, 6.573, 22.408], [2.147, 4.823, 24.536], [8.65, 8.321, 26.106], [3.4, 1.313, 26.114], [7.632, 4.868, 22.335], [1.142, 2.287, 16.791], [7.394, 4.828, 24.52], [2.529, 1.127, 22.482], [4.551, 10.063, 26.54], [0.934, 6.308, 22.866], [9.797, 10.071, 26.532], [8.647, 1.32, 26.103], [7.391, 1.321, 24.518], [1.205, 1.287, 20.987], [6.262, 6.591, 22.876], [10.12, 1.324, 24.719], [4.864, 1.314, 24.718], [0.781, 0.416, 14.775], [6.402, 8.348, 20.824], [4.869, 4.817, 24.727], [3.4, 8.312, 26.115], [6.22, 3.235, 22.663], [5.161, 10.186, 20.969], [8.647, 4.82, 26.106], [10.357, 2.971, 21.331], [5.982, 10.066, 25.007], [1.024, 3.079, 22.926], [9.439, 8.331, 20.737], [1.276, 7.373, 19.884], [2.144, 1.325, 24.53], [4.868, 8.314, 24.724], [9.67, 6.427, 18.973], [7.357, 6.572, 26.486], [1.198, 4.717, 20.819], [0.738, 6.571, 25.015], [5.986, 6.567, 25.012], [3.403, 4.814, 26.12], [9.903, 4.393, 18.62], [6.271, 10.052, 22.807], [3.563, 6.497, 22.487], [8.86, 8.659, 18.138], [4.242, 7.342, 19.379], [6.814, 9.106, 14.318], [5.098, 8.529, 17.637], [4.002, 4.741, 20.713], [4.844, 3.341, 17.48], [0.597, 9.974, 19.26], [5.0, 9.829, 18.879], [6.066, 2.974, 16.272], [4.366, 5.508, 10.724], [6.696, 5.524, 20.59], [6.402, 7.334, 17.771], [3.648, 7.748, 16.822], [3.738, 1.417, 20.379], [1.42, 4.256, 15.76], [5.698, 9.429, 16.216], [0.03, 8.302, 18.656], [3.745, 7.25, 14.626], [8.911, 1.642, 14.926], [1.126, 4.853, 17.542], [7.139, 5.881, 13.963], [0.236, 2.735, 19.249], [7.698, 7.178, 19.399], [8.338, 5.759, 15.201], [3.776, 0.755, 14.77], [8.124, 3.426, 15.529], [3.589, 2.07, 17.464], [2.089, 5.802, 15.219], [9.198, 4.62, 20.678], [2.299, 10.478, 17.055], [1.865, 1.352, 18.914], [2.547, 3.018, 14.974], [5.623, 3.287, 19.056], [3.668, 10.051, 22.173], [3.952, 5.856, 13.206], [5.934, 7.094, 14.752], [6.479, 4.274, 14.09], [3.965, 4.899, 17.295], [2.617, 6.458, 18.319], [2.154, 1.134, 15.743]]}, "structure_after_r2SCAN": {"cell_angstrom": [10.5, 10.5, 32.0], "elements": "Si O O Si O O O O O O O O O O Si O O O O Si O Si O Si O O O Si O O Si O Si Si O O O O O Si O O Si Si Si Si Si O O O O O O Si Si O O O Si Si Si Si O O O O O O Si Si O O O O Hf O O Hf Hf O O Hf O O O O O Hf Hf O O Hf Hf O O Hf O O O O O Hf O O O Hf Hf Hf O O Hf O O O Hf O O O O O O O O Hf O Hf Hf Hf Hf O O O O O O O O Hf Hf Hf Hf O O O O Yb W O W O O O O O O O O W O W Yb O O W O Yb O O Yb O O O O Yb O O O O O O O Yb W", "tags": "100111110011010010000000101011011001100100010100000110010011110011111001221221222221111112221121211121212221121212221122112211212111221212221111111111111111111111111111111111111111111", "positions_angstrom": [[5.868, 5.403, 10.043], [6.033, 1.217, 6.495], [3.886, 8.082, 8.811], [3.329, 5.24, 11.961], [0.988, 2.049, 11.92], [0.178, 5.182, 9.808], [10.029, 0.622, 10.086], [6.639, 4.056, 10.523], [4.447, 2.524, 8.221], [1.002, 2.716, 5.458], [3.1, 3.63, 12.197], [6.698, 1.588, 10.522], [8.086, 0.843, 8.18], [1.361, 7.709, 9.867], [3.244, 1.565, 8.751], [6.092, 9.52, 8.027], [9.722, 7.087, 11.196], [9.304, 9.105, 8.23], [6.905, 5.936, 6.223], [1.547, 9.244, 6.062], [5.449, 5.414, 8.474], [9.769, 4.477, 8.69], [0.288, 3.91, 7.59], [2.596, 6.413, 6.185], [6.072, 0.124, 12.752], [10.462, 9.365, 5.782], [7.857, 9.827, 10.496], [6.982, 0.121, 7.197], [7.607, 7.638, 12.816], [1.841, 5.907, 11.635], [2.14, 1.703, 6.073], [10.781, 4.105, 15.168], [4.401, 0.043, 13.375], [4.805, 9.402, 8.998], [7.857, 9.764, 6.129], [8.79, 3.314, 9.291], [3.437, 0.913, 12.398], [8.753, 5.523, 8.0], [1.642, 5.239, 5.587], [2.596, 2.171, 11.754], [5.622, 3.816, 6.322], [9.032, 7.354, 6.166], [8.516, 5.862, 6.436], [6.517, 0.084, 11.1], [4.952, 2.414, 6.671], [10.064, 1.355, 11.579], [9.152, 8.893, 6.594], [4.192, 6.049, 6.165], [2.104, 0.169, 5.521], [2.278, 7.878, 5.48], [9.487, 4.816, 5.575], [2.826, 2.02, 10.183], [9.852, 0.248, 12.728], [5.515, 5.344, 6.838], [2.284, 7.912, 8.562], [5.279, 9.707, 10.518], [2.138, 6.531, 7.74], [2.01, 1.713, 7.709], [8.866, 10.329, 9.258], [0.66, 6.467, 10.664], [8.166, 6.751, 11.558], [7.746, 2.884, 10.485], [3.814, 0.082, 8.589], [1.738, 9.137, 7.665], [8.194, 5.32, 12.382], [8.83, 2.441, 11.639], [6.98, 6.595, 10.418], [8.953, 9.577, 14.82], [9.879, 0.312, 14.376], [0.465, 4.179, 6.0], [3.65, 2.209, 5.723], [4.369, 8.958, 13.641], [8.115, 9.533, 26.723], [2.867, 2.522, 26.74], [8.403, 0.82, 22.691], [2.868, 9.527, 26.728], [5.311, 6.019, 26.789], [11.03, 9.676, 21.605], [6.74, 2.522, 25.248], [10.555, 2.526, 26.786], [8.115, 2.529, 26.716], [1.495, 9.527, 25.256], [10.556, 6.029, 26.78], [9.87, 0.774, 21.258], [9.48, 2.595, 22.907], [9.482, 9.487, 22.907], [4.273, 2.42, 22.817], [5.618, 2.43, 21.306], [8.373, 7.791, 22.77], [2.867, 6.029, 26.738], [5.311, 2.517, 26.784], [1.497, 2.528, 25.265], [3.231, 4.316, 22.695], [9.141, 3.647, 17.727], [10.88, 4.277, 24.971], [5.656, 6.008, 21.393], [2.904, 7.775, 24.776], [1.712, 9.685, 23.144], [7.019, 0.793, 21.203], [1.659, 7.38, 17.571], [8.152, 7.776, 24.771], [11.204, 5.836, 21.468], [10.878, 7.778, 24.965], [9.486, 6.05, 22.616], [2.906, 4.279, 24.783], [9.41, 7.777, 26.353], [4.159, 0.77, 26.361], [8.354, 4.334, 22.587], [1.365, 2.113, 16.806], [8.153, 4.285, 24.767], [3.253, 0.623, 22.744], [5.31, 9.519, 26.787], [1.666, 5.757, 23.12], [10.556, 9.527, 26.779], [9.406, 0.777, 26.35], [8.15, 0.778, 24.765], [1.91, 0.787, 21.259], [6.996, 6.052, 23.118], [10.879, 0.78, 24.966], [5.624, 0.77, 24.965], [1.068, 0.26, 14.769], [7.14, 7.817, 21.072], [5.629, 4.273, 24.974], [4.159, 7.769, 26.362], [6.965, 2.709, 22.901], [5.903, 9.655, 21.245], [9.407, 4.277, 26.353], [11.083, 2.448, 21.598], [6.741, 9.523, 25.254], [1.763, 2.544, 23.178], [10.243, 7.824, 21.01], [2.0, 6.843, 20.13], [2.903, 0.782, 24.777], [5.627, 7.771, 24.971], [10.347, 5.922, 19.275], [8.117, 6.028, 26.732], [1.923, 4.191, 21.082], [1.498, 6.028, 25.262], [6.746, 6.023, 25.259], [4.162, 4.27, 26.367], [10.591, 3.902, 18.904], [7.016, 9.505, 23.055], [4.289, 5.974, 22.733], [9.518, 8.194, 18.489], [4.998, 6.854, 19.6], [7.02, 9.063, 14.39], [5.786, 8.121, 17.867], [4.737, 4.212, 21.007], [5.392, 2.905, 17.702], [1.327, 9.49, 19.552], [5.679, 9.377, 19.156], [6.625, 2.627, 16.455], [4.418, 5.474, 10.757], [7.404, 4.982, 20.836], [7.14, 6.958, 17.918], [4.279, 7.396, 17.075], [4.427, 0.925, 20.624], [1.845, 4.09, 15.955], [6.234, 9.146, 16.439], [0.697, 7.818, 18.989], [4.025, 7.19, 14.808], [9.326, 1.695, 14.929], [1.77, 4.489, 17.815], [7.389, 5.782, 14.06], [0.956, 2.235, 19.481], [8.344, 6.636, 19.618], [8.705, 5.729, 15.209], [4.07, 0.634, 14.863], [8.6, 3.416, 15.748], [3.96, 1.782, 17.634], [2.626, 5.639, 15.542], [9.921, 4.072, 20.925], [2.544, 10.237, 17.106], [2.576, 0.843, 19.227], [2.951, 2.862, 15.134], [6.201, 2.698, 19.261], [4.405, 9.566, 22.422], [3.973, 5.923, 13.233], [6.18, 6.994, 14.818], [6.742, 4.181, 14.352], [4.702, 4.56, 17.61], [3.318, 6.078, 18.534], [2.409, 0.973, 15.851]]}, "run_times": ["melt and quench of 2 cells with the learned potential PET-MAD, 64 runs (183 atoms): 2,363 to 5,221 s each on 4 vCPUs (AMD EPYC, Intel Xeon).", "r²SCAN relaxation in VASP, 128 runs (183 atoms): 1,918 to 6,652 s each on 16 vCPUs (AMD EPYC, Intel Xeon).", "HSE06 single point in VASP, 4 runs (183 atoms): 1,917 to 3,871 s each on 16 vCPUs (AMD EPYC)."]}